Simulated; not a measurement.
{"series": "Guests making the same hops into vacancies of amorphous Ru₃₇Ta₃₇N₂₆, in which only the guest changes", "guest": "Ga", "host": "amorphous Ru₃₇Ta₃₇N₂₆", "what": "One Ga atom on a site of Ru or Ta, hopping into a vacancy of that site's element beside it. A real glass needn't diffuse by vacancies, which can close up, above all when it's warm.", "method": "Plane-wave PAW DFT in our DFT code, in neutral cells at the host's own lattice, with a Gaussian smearing of 0.1 eV and no vibrational terms. r²SCAN relaxed the atoms to about 0.025 eV/Å, and ran climbing-image elastic bands to 0.06, at the one k-point (¼, ¼, ¼) and without the program's default test that a top has only one unstable direction. Its energies are single points with a search for lower electronic states, on a shifted 2×2×2 mesh, with a smooth cutoff centred on 510 eV, and are extrapolated to no smearing. PBEsol and RPBE have the same structures, scaled to the host's volume in that functional, with no relaxation or search of their own, so a very low barrier can come out negative. They start from r²SCAN's state, or for a foreign guest from V to Ni afresh, with a moment on it.", "search": "The learned potential PET-MAD-S 1.6 tried 24 random vacancies, each with up to three of its nearest like atoms. 21 stayed open at both ends of a hop with a barrier, and each took its easiest such hop. r²SCAN ran 12 of them for the host's own atom, and these are among those that it confirmed. So they aren't a fair sample of all its sites, and probably favour that atom over a guest. A guest starts from that atom's band. The potential also relaxed three bowed paths for it, and r²SCAN ran the lowest that went another way, if that was about as low. Other neighbours' hops, and the vacancy's way back round the guest, weren't tried.", "definitions": "The substitution energy is that of exchanging a host atom for the guest, with both elements as reservoirs. It and the binding count from any lower state to which the host relaxed once its atom was put back (host_settled_by_eV). A vacancy's formation energy is against its own element too. The binding is positive where the guest makes the vacancy cheaper to form. The barrier is the path's top over its start. The activation over the host's own atom is the guest's barrier, less that atom's on the same hop and less the binding. An element's reference is its crystal, relaxed in each functional: orthorhombic (α) Ga; hexagonal close-packed Ru; body-centred cubic Ta. A rate is (kT/h) exp(−barrier/kT), with that prefactor assumed, for a guest that is already at the start. It ignores the hop back, and so is no rate of diffusion. Neighbours lie within 0.45 Å of the sum of the two covalent radii. Charges and volumes are Bader's, and are null where the program warned of unstable basins at or beside the guest, and for Be, whose charges proved erratic. Moments are Hirshfeld's, and in a host that is otherwise no magnet a small one on the cell alone may be an artefact. atoms_near lists those within 3.6 Å of the guest, by their x, y and z from it in Å. band is at the one k-point, and gives each image's distance of the guest from its start in Å, and its energy in eV. Of the other bands, an unfinished one was usually stopped as too high, so its top is no saddle, and one to no well ends under 0.05 eV below its top. band's_warnings are the program's own codes. estimated_change_at_a_relaxed_volume_eV comes from the pressures and the bulk modulus, and isn't included in any value.", "lab_check": "This sort of host hasn't been checked. In metallic glasses, changes between guests in the main method's mean activation over the host's own atom missed those in measured activation energies of diffusion by 105% of their size.", "known_errors": "Sites differ, and one guest's barriers in one host scatter by a median 60% of their mean. A missed path leaves a barrier too high. Twice as many bowed paths from another seed moved 48 barriers by a mean of 0.000 eV (0.0% of their mean size). Going from the one k-point to the mesh moved 1309 barriers of voids and vacancies by a mean of 0.05 eV (5% of their mean size), and a 3×3×3 mesh then moved 16 voids' barriers by a mean of 0.02 eV (1% of their mean size). VASP's r²SCAN, on the same structures, differed from 23 barriers by a mean of 0.005 eV (0.5% of their mean size). The test of a top's order left 13 voids' barriers unchanged, 12 of them in metallic glasses. Three more, in trial cells of nitrides, gave no comparison, as the repeat found a lower start. No larger cell was tried.", "the_host": {"cells": "3 periodic cells with no surface, chosen from four or five for a low energy and no strong Bragg peak, though so small a cell can be partly ordered or demixed. Learned potentials quenched them from the melt (NEP89, under 1 GPa, at about 40 and 100 K/ps), with springs to keep hot anions from pairing. The learned PET-MAD-S 1.6 annealed each briefly and kept whichever of 540 or more local disturbances, swaps of unlike atoms among them, lowered it, and r²SCAN relaxed it to about zero stress. Such a glass can still settle further, and a deposited film can be more porous, less pure or crystalline.", "atoms_in_a_cell": {"N": 28, "Ru": 40, "Ta": 40}, "in_r²SCAN_without_spin": {"density_g_cm3": 13.24, "one_cell's_rough_bulk_modulus_GPa": 230, "states_at_the_Fermi_level_per_eV_and_atom": 0.48, "mean_Bader_charges_e": {"N": -1.59, "Ru": -0.57, "Ta": 1.68}}}, "over_the_hops": {"on_Ru_sites": {"substitution_energy_eV": {"count": 2, "mean": {"r²SCAN": -0.16, "PBEsol": -0.32, "RPBE": -0.15}, "r²SCAN's_range": [-0.38, 0.05], "r²SCAN's_standard_error": 0.22, "methods'_agreement_beyond_0.05_eV": {"on_each_member's_sign": {"agree": 1, "disagree": 1}, "on_each_pair's_order": {"agree": 1, "disagree": 0}}}, "binding_to_the_vacancy_eV": {"count": 1, "mean": {"r²SCAN": -0.37, "PBEsol": -0.48, "RPBE": -0.44}, "methods'_agreement_beyond_0.05_eV": {"on_each_member's_sign": {"agree": 1, "disagree": 0}}}, "barrier_eV": {"count": 1, "mean": {"r²SCAN": 0.98, "PBEsol": 0.81, "RPBE": 0.71}, "methods'_agreement_beyond_0.05_eV": {"on_each_member's_sign": {"agree": 1, "disagree": 0}}}, "activation_over_the_host's_own_atom_eV": {"count": 1, "mean": {"r²SCAN": -0.73, "PBEsol": -0.76, "RPBE": -0.83}, "methods'_agreement_beyond_0.05_eV": {"on_each_member's_sign": {"agree": 1, "disagree": 0}}}}, "on_Ta_sites": {"substitution_energy_eV": {"count": 2, "mean": {"r²SCAN": 1.58, "PBEsol": 1.61, "RPBE": 1.55}, "r²SCAN's_range": [1.32, 1.84], "r²SCAN's_standard_error": 0.26, "methods'_agreement_beyond_0.05_eV": {"on_each_member's_sign": {"agree": 2, "disagree": 0}, "on_each_pair's_order": {"agree": 1, "disagree": 0}}}, "binding_to_the_vacancy_eV": {"count": 2, "mean": {"r²SCAN": -0.22, "PBEsol": -0.17, "RPBE": -0.16}, "r²SCAN's_range": [-0.32, -0.13], "r²SCAN's_standard_error": 0.09, "methods'_agreement_beyond_0.05_eV": {"on_each_member's_sign": {"agree": 1, "disagree": 0, "too_close_to_tell": 1}, "on_each_pair's_order": {"agree": 1, "disagree": 0}}}, "barrier_eV": {"count": 2, "mean": {"r²SCAN": 0.29, "PBEsol": 0.4, "RPBE": 0.26}, "r²SCAN's_range": [0.11, 0.48], "r²SCAN's_standard_error": 0.18, "methods'_agreement_beyond_0.05_eV": {"on_each_member's_sign": {"agree": 2, "disagree": 0}, "on_each_pair's_order": {"agree": 1, "disagree": 0}}}, "activation_over_the_host's_own_atom_eV": {"count": 2, "mean": {"r²SCAN": -0.99, "PBEsol": -0.98, "RPBE": -1.07}, "r²SCAN's_range": [-1.11, -0.86], "r²SCAN's_standard_error": 0.12, "methods'_agreement_beyond_0.05_eV": {"on_each_member's_sign": {"agree": 2, "disagree": 0}, "on_each_pair's_order": {"agree": 1, "disagree": 0}}}}}, "hops": [{"hop": 1, "cell": 1, "between_sites_of": "Ru", "no_barrier": "The guest hardly rests at its start, as its path rises by under 0.05 eV, on the band or in the single points.", "no_binding": "The pair falls from its start with hardly any barrier, so that is no resting place.", "substitution_energy_eV": {"r²SCAN": -0.38, "PBEsol": -0.49, "RPBE": -0.33}, "barrier_of_the_host's_own_atom_eV": {"r²SCAN": 0.83, "PBEsol": 0.74, "RPBE": 0.73}, "vacancy's_formation_energy_with_no_guest_eV": {"PBEsol": 1.61, "RPBE": 1.44}, "in_r²SCAN": {"with_no_vacancy": {"distance_from_the_site_Å": 0.1, "neighbours": {"Ru": {"count": 6, "shortest_Å": 2.46, "mean_Å": 2.68}, "Ta": {"count": 4, "shortest_Å": 2.74, "mean_Å": 2.78}}, "charge_e": 0.03, "volume_Å³": 13.0, "moment_μB": 0.0}, "at_the_start": {"neighbours": {"Ru": {"count": 5, "shortest_Å": 2.53, "mean_Å": 2.68}, "Ta": {"count": 5, "shortest_Å": 2.69, "mean_Å": 2.9}}, "charge_e": 0.02, "volume_Å³": 14.5, "moment_μB": 0.0, "atoms_near": "Ru 0.31 -1.24 2.19; Ru -1.53 1.07 -1.73; Ta -2.31 -1.13 0.78; Ru 1.20 1.33 2.01; Ta 2.43 1.18 -0.13; Ru -0.39 -2.77 -0.14; Ta 0.82 0.14 -2.68; Ru -1.48 0.82 2.26; Ta -0.73 2.92 0.29; Ta -1.61 -1.53 -2.40; Ru 0.86 2.65 -1.82; Ru -3.00 1.89 0.49"}}}, {"hop": 2, "cell": 1, "between_sites_of": "Ta", "barrier_eV": {"r²SCAN": 0.48, "PBEsol": 0.62, "RPBE": 0.44}, "end_over_start_eV": {"r²SCAN": -0.03, "PBEsol": -0.09, "RPBE": -0.19}, "substitution_energy_eV": {"r²SCAN": 1.32, "PBEsol": 1.37, "RPBE": 1.35}, "binding_to_the_vacancy_eV": {"r²SCAN": -0.13, "PBEsol": -0.02, "RPBE": -0.09}, "activation_over_the_host's_own_atom_eV": {"r²SCAN": -0.86, "PBEsol": -0.8, "RPBE": -1.03}, "barrier_of_the_host's_own_atom_eV": {"r²SCAN": 1.47, "PBEsol": 1.43, "RPBE": 1.57}, "vacancy's_formation_energy_with_no_guest_eV": {"r²SCAN": 2.0, "PBEsol": 2.26, "RPBE": 1.8}, "log10_of_the_hop's_rate_per_s": {"100 °C": {"r²SCAN": 6.5, "PBEsol": 4.5, "RPBE": 6.9, "spread": 2.4}, "400 °C": {"r²SCAN": 9.6, "PBEsol": 8.5, "RPBE": 9.8, "spread": 1.3}}, "in_r²SCAN": {"with_no_vacancy": {"distance_from_the_site_Å": 0.7, "neighbours": {"N": {"count": 1, "shortest_Å": 2.32, "mean_Å": 2.32}, "Ru": {"count": 4, "shortest_Å": 2.53, "mean_Å": 2.64}, "Ta": {"count": 5, "shortest_Å": 2.63, "mean_Å": 2.86}}, "charge_e": 0.13, "volume_Å³": 13.4, "moment_μB": 0.0}, "at_the_start": {"neighbours": {"N": {"count": 2, "shortest_Å": 1.99, "mean_Å": 2.1}, "Ru": {"count": 4, "shortest_Å": 2.5, "mean_Å": 2.67}, "Ta": {"count": 4, "shortest_Å": 2.76, "mean_Å": 3.01}}, "charge_e": 0.77, "volume_Å³": 11.7, "moment_μB": 0.0, "atoms_near": "N -1.26 -1.53 -0.16; N -1.57 1.47 -0.49; Ru -0.06 2.42 0.65; Ru 1.59 -0.51 -1.95; Ru -0.12 1.80 -2.04; Ta 2.51 1.12 0.20; Ta 0.19 -2.56 -1.18; N 0.99 -2.53 0.86; Ru 1.33 -1.03 2.37; Ta -1.01 -2.36 1.81; N -2.21 -0.38 2.34; Ta -2.45 1.77 1.43; Ta 2.90 -1.71 0.27; Ru 1.49 1.71 2.54; Ta -0.67 0.45 3.36"}, "at_the_top": {"neighbours": {"N": {"count": 2, "shortest_Å": 1.95, "mean_Å": 2.1}, "Ru": {"count": 4, "shortest_Å": 2.45, "mean_Å": 2.68}, "Ta": {"count": 2, "shortest_Å": 2.77, "mean_Å": 2.96}}, "charge_e": 0.8, "volume_Å³": 12.8, "moment_μB": 0.0, "atoms_near": "N -1.28 1.21 0.83; N -0.67 -1.61 1.41; Ru 2.38 -0.45 -0.38; Ru 0.79 2.21 -0.92; Ta 0.85 -2.59 0.51; Ru 0.65 -1.82 -2.07; Ru 0.57 2.27 1.73; N -2.82 -0.75 -1.12; Ta -2.31 -2.13 0.34; Ru 1.88 0.71 -2.75; Ta -1.64 3.14 -0.02; Ta -3.49 0.73 0.31"}, "moving_most_across_the_top": "the guest", "at_the_end": {"neighbours": {"Ru": {"count": 6, "shortest_Å": 2.42, "mean_Å": 2.61}, "Ta": {"count": 3, "shortest_Å": 2.84, "mean_Å": 3.05}}, "charge_e": 0.3, "volume_Å³": 14.0, "moment_μB": 0.0}, "jump_Å": 3.11, "neighbours_left_behind": 7, "other_atoms_that_moved_over_1_Å": [], "band": [[0.0, 0.0], [0.1, 0.11], [0.7, 0.15], [0.1, 0.13], [0.0, 0.0], [0.2, 0.0], [0.7, 0.05], [1.6, 0.42], [2.6, 0.35], [3.0, -0.08], [3.1, 0.03]], "band's_warnings": ["neb_end_point"], "moved_with_spin": false, "rise_in_the_cell's_pressure_from_start_to_top_GPa": 0.68, "estimated_change_at_a_relaxed_volume_eV": {"barrier": 0.05}}}, {"hop": 3, "cell": 2, "between_sites_of": "Ta", "barrier_eV": {"r²SCAN": 0.11, "PBEsol": 0.18, "RPBE": 0.08}, "end_over_start_eV": {"r²SCAN": -0.55, "PBEsol": -0.55, "RPBE": -0.58}, "substitution_energy_eV": {"r²SCAN": 1.84, "PBEsol": 1.85, "RPBE": 1.75}, "binding_to_the_vacancy_eV": {"r²SCAN": -0.32, "PBEsol": -0.33, "RPBE": -0.23}, "activation_over_the_host's_own_atom_eV": {"r²SCAN": -1.11, "PBEsol": -1.17, "RPBE": -1.12}, "barrier_of_the_host's_own_atom_eV": {"r²SCAN": 1.54, "PBEsol": 1.68, "RPBE": 1.43}, "vacancy's_formation_energy_with_no_guest_eV": {"r²SCAN": 2.91, "PBEsol": 3.19, "RPBE": 2.65}, "log10_of_the_hop's_rate_per_s": {"100 °C": {"r²SCAN": 11.4, "PBEsol": 10.4, "RPBE": 11.8, "spread": 1.4}, "400 °C": {"r²SCAN": 12.3, "PBEsol": 11.8, "RPBE": 12.6, "spread": 0.8}}, "in_r²SCAN": {"with_no_vacancy": {"distance_from_the_site_Å": 0.3, "neighbours": {"N": {"count": 2, "shortest_Å": 2.05, "mean_Å": 2.05}, "Ru": {"count": 3, "shortest_Å": 2.48, "mean_Å": 2.58}, "Ta": {"count": 4, "shortest_Å": 2.92, "mean_Å": 3.02}}, "charge_e": 0.9, "volume_Å³": 11.9, "moment_μB": 0.0}, "at_the_start": {"neighbours": {"N": {"count": 2, "shortest_Å": 1.87, "mean_Å": 1.97}, "Ru": {"count": 3, "shortest_Å": 2.42, "mean_Å": 2.69}, "Ta": {"count": 3, "shortest_Å": 2.88, "mean_Å": 3.08}}, "charge_e": 1.04, "volume_Å³": 12.6, "moment_μB": 0.0, "atoms_near": "N -0.61 -1.30 1.20; N 1.93 0.17 0.75; Ru 0.09 0.78 -2.29; Ru -2.17 1.04 -0.92; Ta 2.41 1.18 -1.06; N 0.51 2.59 1.40; Ta -2.53 -1.44 0.72; Ru -1.98 -1.29 -1.97; Ta 0.02 -3.09 1.32; N 1.70 -3.08 0.30; Ta 2.28 1.89 2.00; Ru -1.28 3.33 0.37; Ta 3.16 -1.43 0.92"}, "at_the_top": {"neighbours": {"N": {"count": 1, "shortest_Å": 1.87, "mean_Å": 1.87}, "Ru": {"count": 3, "shortest_Å": 2.34, "mean_Å": 2.58}, "Ta": {"count": 3, "shortest_Å": 2.86, "mean_Å": 3.01}}, "charge_e": 0.87, "volume_Å³": 13.3, "moment_μB": 0.0, "atoms_near": "N -0.50 -0.85 1.59; Ru 0.14 1.37 -1.89; N 2.12 0.62 1.17; Ru -2.00 -0.83 -1.61; Ru -2.15 1.53 -0.55; Ta -2.45 -0.97 1.11; Ta 2.39 1.68 -0.60; Ta 0.10 -2.66 1.75; N 1.80 -2.60 0.76; Ru 2.34 -0.13 -2.36; Ru 0.25 -1.31 -3.07; N 0.56 3.04 1.83"}, "moving_most_across_the_top": "the guest", "at_the_end": {"neighbours": {"N": {"count": 1, "shortest_Å": 1.99, "mean_Å": 1.99}, "Ru": {"count": 5, "shortest_Å": 2.5, "mean_Å": 2.69}, "Ta": {"count": 2, "shortest_Å": 2.95, "mean_Å": 2.99}}, "charge_e": 0.69, "volume_Å³": 13.0, "moment_μB": 0.0}, "jump_Å": 1.72, "neighbours_left_behind": 3, "other_atoms_that_moved_over_1_Å": [], "band": [[0.0, 0.0], [0.2, 0.02], [0.6, 0.08], [0.9, 0.05], [1.3, -0.09], [1.5, -0.22], [1.6, -0.3], [1.6, -0.47], [1.7, -0.57]], "moved_with_spin": false, "rise_in_the_cell's_pressure_from_start_to_top_GPa": 0.45, "estimated_change_at_a_relaxed_volume_eV": {"barrier": 0.01}}}, {"hop": 4, "cell": 3, "between_sites_of": "Ru", "doubts": ["Some of these results are doubtful; see the notes after them."], "barrier_eV": {"r²SCAN": 0.98, "PBEsol": 0.81, "RPBE": 0.71}, "end_over_start_eV": {"r²SCAN": 0.97, "PBEsol": 0.83, "RPBE": 0.74}, "substitution_energy_eV": {"r²SCAN": 0.05, "PBEsol": -0.15, "RPBE": 0.02}, "binding_to_the_vacancy_eV": {"r²SCAN": -0.37, "PBEsol": -0.48, "RPBE": -0.44}, "activation_over_the_host's_own_atom_eV": {"r²SCAN": -0.73, "PBEsol": -0.76, "RPBE": -0.83}, "barrier_of_the_host's_own_atom_eV": {"r²SCAN": 2.09, "PBEsol": 2.05, "RPBE": 1.98}, "vacancy's_formation_energy_with_no_guest_eV": {"r²SCAN": 0.49, "PBEsol": 0.74, "RPBE": 0.46}, "log10_of_the_hop's_rate_per_s": {"100 °C": {"r²SCAN": -0.4, "PBEsol": 2.0, "RPBE": 3.3, "spread": 3.7}, "400 °C": {"r²SCAN": 5.8, "PBEsol": 7.1, "RPBE": 7.8, "spread": 2.0}}, "in_r²SCAN": {"with_no_vacancy": {"distance_from_the_site_Å": 0.2, "neighbours": {"Ru": {"count": 5, "shortest_Å": 2.64, "mean_Å": 2.88}, "Ta": {"count": 7, "shortest_Å": 2.73, "mean_Å": 2.98}}, "charge_e": -0.11, "volume_Å³": 15.2, "moment_μB": 0.0}, "at_the_start": {"neighbours": {"N": {"count": 1, "shortest_Å": 1.98, "mean_Å": 1.98}, "Ru": {"count": 4, "shortest_Å": 2.65, "mean_Å": 2.78}, "Ta": {"count": 5, "shortest_Å": 2.62, "mean_Å": 2.83}}, "charge_e": 0.16, "volume_Å³": 14.2, "moment_μB": 0.0, "atoms_near": "N 0.61 -1.80 -0.56; Ta -1.84 0.07 1.86; Ru -1.11 2.34 0.58; Ru -0.80 -1.55 -2.18; Ta -0.96 1.48 -2.17; Ta 1.38 2.40 -0.55; Ru -2.73 0.25 -0.69; Ru 0.74 1.46 2.35; Ta 0.85 -1.13 2.49; N 1.17 1.18 -2.34; Ta -1.24 -2.78 0.13; N -0.04 -2.94 1.89; Ta 1.92 -1.99 -2.13; N 2.75 -1.59 1.60"}, "at_the_top": {"neighbours": {"Ru": {"count": 1, "shortest_Å": 2.76, "mean_Å": 2.76}, "Ta": {"count": 6, "shortest_Å": 2.69, "mean_Å": 2.89}}, "charge_e": -0.08, "volume_Å³": 17.4, "moment_μB": 0.0}, "moving_most_across_the_top": "the guest", "at_the_end": {"neighbours": {"Ru": {"count": 2, "shortest_Å": 2.81, "mean_Å": 2.85}, "Ta": {"count": 6, "shortest_Å": 2.73, "mean_Å": 2.86}}, "charge_e": -0.03, "volume_Å³": 16.8, "moment_μB": 0.0}, "jump_Å": 1.94, "neighbours_left_behind": 7, "other_atoms_that_moved_over_1_Å": [], "band": [[0.0, 0.0], [0.1, 0.13], [0.1, 0.0], [0.2, 0.03], [0.4, 0.26], [0.8, 0.67], [1.3, 0.93], [1.6, 0.96], [1.9, 0.95]], "moved_with_spin": false, "rise_in_the_cell's_pressure_from_start_to_top_GPa": 0.97, "estimated_change_at_a_relaxed_volume_eV": {"barrier": 0.02}}, "notes_on_the_results": {"doubts": ["The end lies under 0.05 eV below the top, on the band or in the single points, so the guest may fall straight back.", "At the end, the guest lies over 1 Å from its place in the hop of the host's own atom."]}}], "run_times": ["r²SCAN relaxations and elastic bands in our DFT code, for a hop into a vacancy, 4 runs (107 atoms): 36 to 71 s each on one H200.", "searches for lower electronic states, and single points in r²SCAN, PBEsol and RPBE, in our DFT code, 6 runs (107 to 108 atoms): 45 to 153 s each on one H200.", "a search for paths on the learned potential PET-MAD-S 1.6, 4 runs (107 atoms): 76 to 668 s each on 4 vCPUs (AMD EPYC).", "r²SCAN relaxations and elastic bands in our DFT code, for a hop into a vacancy, 4 runs (107 atoms): 41 to 80 s each on one H100.", "searches for lower electronic states, and single points in r²SCAN, PBEsol and RPBE, in our DFT code, 9 runs (107 to 108 atoms): 47 to 148 s each on one H100.", "r²SCAN relaxations in our DFT code, of a guest on the host's site, 4 runs (108 atoms): 268 to 579 s each on 8 vCPUs (AMD EPYC, AMD EPYC 9755).", "r²SCAN relaxation of an element's crystal in our DFT code, 3 runs (1 to 4 atoms): 11 to 23 s each on 8 vCPUs (AMD EPYC).", "PBEsol relaxation of an element's crystal in our DFT code, 3 runs (1 to 4 atoms): 8 to 18 s each on 8 vCPUs (AMD EPYC).", "RPBE relaxation of an element's crystal in our DFT code, 3 runs (1 to 4 atoms): 8 to 18 s each on 8 vCPUs (AMD EPYC)."]}